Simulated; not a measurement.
{"formula": "CdZnSe2", "space_group": "Pnma", "property": "point defect", "of": {"defect": "Cd vacancy"}, "method": {"name": "r²SCAN+rVV10 supercell at one k-point, searched from several starting structures in PBEsol, corrected for its size, and set against HSE06's band edges", "program": "VASP 6.6.1, with our DFT code for the band edges and the permittivity, and pydefect 0.10.1 for the correction"}, "notes": ["Charges from +4 to −2 were calculated, in a supercell of 64 atoms whose images lie 10.4 Å apart. There, at one mean-value k-point, away from Γ, VASP relaxed 32 defect structures with PBEsol, and then, with r²SCAN+rVV10, the best at each charge that the defect held. A relaxation stops, often at its first step in the second functional, once it is predicted to gain under 4 meV more in the first or 8 meV in the second, and that gain is counted. One that runs out of steps may have up to 50 meV left. The size correction (after Kumagai and Oba) uses a static permittivity of 9.9 to 17.5 by axis.", "Only the nearest neighbours are listed, so longer bonds may be left out.", "The remaining notes are on the crystal's structure and ground state.", "The gap in r²SCAN+rVV10 is typically 20 to 30% too narrow, by our tests."], "caution": "Some of these results are doubtful; see the notes after them.", "structure": {"cell": {"a": 6.739, "b": 3.949, "c": 14.593}, "sites": [["Cd", "4c", 0.1737, 0.25, 0.0909], ["Zn", "4c", 0.3036, 0.25, 0.8374], ["Se", "4c", 0.163, 0.25, 0.6846], ["Se", "4c", 0.2877, 0.25, 0.4305]], "relaxed_in": "r²SCAN+rVV10", "starting_structure": "a calculated one from the Alexandria database"}, "values": {"stable_charges": null, "transition_levels": null, "formation_energy_with_fermi_level_at_valence_band_top_eV": null, "formation_energy_with_fermi_level_in_mid_gap_eV": null}, "ground_state": {"method": "r²SCAN+rVV10", "program": "our DFT code", "energy_above_hull_meV_per_atom": 85, "magnetic_order": "none"}, "notes_on_the_results": {"notes": ["The band edges are HSE06's, by our DFT code, 1.6 eV apart. Aligned by the mean electrostatic potential, HSE06's valence-band top lies 0.27 eV below r²SCAN+rVV10's, and its conduction-band bottom 0.20 eV above r²SCAN+rVV10's, whose gap is 1.09 eV with the supercell's settings. Unless it is said below, a deep level stays put while those edges move, so its depth changes by that edge's shift.", "The defect's levels aren't settled, since at a charge of +2, 0 and −1 the whole cell rearranged. Started from the same rearrangement, the perfect supercell falls by 2.17 eV in PBEsol, so at the search's rough settings the crystal itself isn't stable.", "The study goes on without counting those runs of the defect, so none of the numbers below is settled. Started from the distortion around one of the defect's states, the perfect supercell falls by 2.19 eV in PBEsol, and each state's energy may hold a gain of that kind. As the Fermi level rises through the gap, the defect's charge goes from +2 to 0, then −1, then −2. (+2/0) lies 0.16 eV above the valence-band top and 1.41 eV below the conduction-band bottom. It takes more than one electron at once, and there the charge +1 lies at most 0.16 eV higher (which is what a free hole adds to the charge of 0), so the size of any negative U isn't known. (0/−1) isn't settled: it comes out 0.44 eV above the valence-band top and 1.13 eV below the conduction-band bottom, but would move towards the trapped hole's level by as much as that one is too deep. The crossing (0/−2) doesn't depend on that, and lies 0.60 eV above the valence-band top. (−1/−2) lies 0.76 eV above the valence-band top and 0.81 eV below the conduction-band bottom: its hole traps itself on a pair of Se that were 3.41 Å apart. That comes from the closed shell's own orbital, counted from the band edge, which avoids the self-interaction that spreads such a carrier. This level moves with that edge, so HSE06's shift is no part of its depth.", "At a charge of −2, its 5 nearest Se (at first 2.62 to 3.07 Å away) move by up to 0.1 Å outwards and 0.3 Å inwards. At a charge of 0, its 5 nearest Se (at first 2.62 to 3.07 Å away) move by up to 0.6 Å outwards and 0.5 Å inwards, and two Se have formed a bond of 2.42 Å. At a charge of +2, one Se atom nearby moves 3.1 Å, into the empty site, and then has 2 Se at 2.39 Å. At a charge of −1 the defect has the trapped hole. It is shared by two Se, which close from 3.41 to 3.16 Å and hold 33% of its orbital each.", "Formation energy, not settled: 0.85 eV with the Fermi level in mid-gap (0.90 eV at the valence-band top and −0.72 eV at the conduction-band bottom), under the conditions of growth that favour the defect most, with a chemical potential, counted from the element at 0 K, of −1.45 eV for Cd, in equilibrium with elemental Se and solid CdSe from the Materials Project. Under the conditions that favour it least, it costs 1.45 eV more. Where the energy is below zero, the defect would form until it had moved the Fermi level. These energies put the crystal 85 meV per atom above its competing phases of other formulas, so it is taken as level with them, which narrows the chemical potentials' range or fixes them.", "At a charge of −1 the defect can capture an electron from the conduction-band bottom, which frees 0.81 eV. Its luminescence isn't settled, since its levels aren't, so these numbers are only for information. The atoms then move, by 4.9 amu^½ Å in mass-weighted distance, and give 0.34 eV to phonons, so the emission peaks at 0.47 eV. Of that relaxation, 0.08 eV is the correction for the cell's size, mostly for the ions' polarisation beyond it. The motion and its forces are only those within the cell. By the forces that set off that motion, the phonons' mean energy is 20 meV, and so the Huang–Rhys factor is 17. That makes the band 0.19 eV wide at half its height in the cold, and 0.32 eV at 300 K. The two states' parabolas cross 0.16 eV up, which is the classical barrier to capture without light. Any error in HSE06's gap passes into these energies.", "At a charge of +2, +1, 0 and −1 at least one starting structure didn't settle, or rearranged the whole cell, and is left out. At a charge of 0 or above, the vacancy's holes can bond the anions around it in many ways. So further starting structures brought those anions together, or moved one towards the empty site. The most promising new structures, if any, were also relaxed in r²SCAN+rVV10, and count where it finds them clearly lower. A still lower one isn't ruled out. That near the valence-band top, and at so high a charge, (+2/0) may not lie in the gap at all, given the error of the correction for the cell's size.", "These further numbers aren't settled. States at a charge of +2, 0 and −1 aren't counted, since the whole cell rearranged. If they are counted, then by r²SCAN+rVV10's own states, at +2, 0, −1 and −2, without the trapped one, (0/−1) lies 0.16 eV above the valence-band top, and the uncounted state at a charge of +2 misses being stable by 0.30 eV. A rearranged cell's energy may include the 2.17 eV that the perfect supercell gains too. The formation energy in mid-gap is then −0.80 eV, under the conditions of growth that favour the defect most.", "The remaining notes are on the crystal's structure and ground state.", "Another structure of this formula, one built by analogy in space group I-42d, lies 81 meV per atom below the crystal."], "on_the_method": {"known_error": "This sort of defect wasn't checked systematically, but donors' levels deeper than 0.1 eV were 0.4 eV from measured ones on average, and anion vacancies' 0.6 eV; formation energies were 0.5 eV off for Schottky and Frenkel pairs, nearly all in halides, and a like calculation of neutral oxygen vacancies was 0.8 eV off."}}, "run_times": {"this_property": ["Our DFT code, r²SCAN single point, 2 runs (16 atoms): 16 s (24 k-points) and 39 s (112 k-points) on 4 vCPUs (AMD EPYC).", "Our DFT code, r²SCAN single point with band energies (16 atoms, 24 k-points, bands at 57 k-points): 14 s on 16 vCPUs (AMD EPYC).", "Our DFT code, r²SCAN single point with band energies (16 atoms, 24 k-points, bands at 4 k-points): 17 s on 4 vCPUs (AMD EPYC).", "Our DFT code, HSE06 single point (16 atoms, 40 k-points): 89 s on 32 vCPUs (Intel Xeon).", "Our DFT code, r²SCAN single point with band energies (16 atoms, 64 k-points, bands at 4 k-points): 16 s on 4 vCPUs (AMD EPYC).", "Our DFT code, r²SCAN DFPT Γ-point phonons, permittivity and Born charges with their ground state (16 atoms, 64 k-points, 512-point k-mesh for the density and further k-points of its own for the field's response): 7.9 min on 16 vCPUs (Intel Xeon).", "pydefect, finite-size charge corrections, 34 runs: 2 to 9 s each on 4 vCPUs, summing to 1.9 min.", "Its runs, timed or not, include those on the perfect crystal, and any on an element, but not those behind its hull of competing phases."]}}